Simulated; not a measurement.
{"material": "amorphous SiO₂/largely crystalline HfO₂ with an oxide layer of 50% Ba and 50% La, at 3.6×10¹⁴ cations/cm²", "family": "thinner and thicker dipole layers between amorphous silica and largely crystalline hafnia", "design": {"dopant": "La", "codopant": "Ba", "share": 50, "cations": 4}, "added_cations_1e14_per_cm2": {"Ba": 1.81, "La": 1.81}, "method": "Learned potentials made this structure. NEP89 quenched the two films, and PET-MAD relaxed them, and then, with every mass set to 25 u, melted the middle of the stack at 5000 K, held it at 3200 K for 4.5 ps, cooled it to 1400 K in 9 ps and then to 100 K, and relaxed it. r²SCAN at 500 eV (PAW, Γ point, dipole correction) then relaxed it for up to 12 steps, towards 0.12 eV/Å. Atoms tagged 0 stayed where the potentials put them, and those tagged 2 moved as one body. The undoped stacks' and crystalline oxides' values were calculated beforehand in the DFT code, with the same PAW files. A threshold shift is the vacuum step of a blank, which is the same stack with a layer of HfO₂, less this stack's. The blank's layer has as many cations as this one. What HSE06 adds to the blank is taken from a blank with eight. No cell was tested for whether bonds still join the silica to the hafnia.", "check_against_measurements": "At this dose the method failed its check. With La, Al and Y, mean shifts from the blank were 0.165 V off, where predicting no shift gives 0.166, though the three came out in the measured order. From the stack with no layer, which wasn't the check's zero, they were 0.05 V off. The measured values were interpolated or scaled from other doses, and the other elements and quantities are unchecked at this one. No measured shift was compared for Ba. Measured with La alone, in other stacks: −55 mV for each 10¹⁴/cm² (Suarez-Segovia et al., IEEE Electron Device Letters), and −0.35 V from a cap of unknown dose (Sato et al., VLSI Symposium 2008).", "limits": "There is no silicon channel, gate metal or fixed charge, and the layer was put at the interface by hand. The potentials have no explicit long-range electrostatics. PET-MAD's energies favour large dipoles more than r²SCAN's do, so it probably exaggerates differences between layers. The slab's free faces can set its gap. The melt's height is fixed by an assumed volume for each oxide, which the added thickness mostly repeats.", "note": "This is one small glass. Its step scatters from glass to glass by 0.6 to 1.2 V, depending on the layer, so only the mean of many is a prediction. A state's shares are as the DFT code divides it among the atoms, and another division would give other shares.", "zero_of_the_shifts": "The blank only adds HfO₂ to HfO₂, which should shift nothing, yet its vacuum step lies 0.21 ± 0.05 V from that of the stack with no layer, for an unknown cause. So the zero of these shifts is unsure by about that much, and those from the blank were mostly more negative than the measured ones.", "threshold_shift_of_all_cells_V": {"mean": -0.642, "standard_error": 0.069, "cells": 128, "mean_from_the_stack_with_no_layer": -0.429}, "r2SCAN": {"vacuum_step_hafnia_less_silica_eV": -0.731, "slab_gap_eV": 4.055, "highest_filled_state_shares": {"O": 0.94, "Si": 0.05, "Hf": 0.0, "Ba": 0.01, "La": 0.0}, "lowest_empty_state_shares": {"O": 0.64, "Si": 0.22, "Hf": 0.02, "Ba": 0.1, "La": 0.02}, "threshold_shift_V": 0.217, "largest_force_left_eV_per_angstrom": 0.186, "dopants": {"Ba": {"effective_coordination_number": 4.94, "oxygen_bond_angstrom": 2.721, "share_of_its_oxygens_on_Si": 0.8, "share_of_its_oxygens_on_Hf": 0.5}, "La": {"effective_coordination_number": 5.27, "oxygen_bond_angstrom": 2.367, "share_of_its_oxygens_on_Si": 0.6, "share_of_its_oxygens_on_Hf": 0.6}}, "Si_O_Si_bridges": 42, "oxygens_on_one_Si": 11, "O_O_bonds": 0}, "structure_from_the_learned_potentials": {"cell_angstrom": [10.5, 10.5, 28.0], "elements": "O O O Si O O Si O O Si Si Si O O Si Si O Si O Si O Si Si Si O O Si O Si O O O Si Si O O Si O O Si O O Si O O O O O O O O O O Si O Si Si O O Si O O O O O O O O Si O O O O Hf Hf O O O O O O O O Hf Hf O O Hf O O O Hf O O O O Hf Hf O O O O Hf O Hf O O O Hf O Hf Hf O O O O O Hf Hf Hf O O O Hf Hf O O Hf O Hf O O O Hf O Hf O O O O Hf O Hf O O Ba O Ba O O La O La", "tags": "011011110011110001000010000011011101011110111101000011001110011110001010212112212221211212111111112222111222212212111221122122111222221121122211111111111", "positions_angstrom": [[9.99, 1.163, 5.316], [3.452, 2.21, 10.914], [3.517, 10.396, 10.788], [6.334, 0.602, 7.106], [10.112, 8.665, 11.815], [4.878, 5.681, 14.602], [1.483, 4.999, 14.047], [9.728, 0.508, 12.971], [8.33, 4.993, 7.808], [7.31, 4.896, 9.073], [10.306, 2.235, 9.319], [3.46, 8.732, 11.425], [8.003, 10.209, 11.016], [10.427, 3.637, 10.152], [10.016, 8.405, 7.697], [2.273, 7.023, 6.926], [2.165, 5.665, 6.028], [0.435, 7.836, 10.693], [5.89, 4.426, 8.392], [10.462, 2.546, 6.105], [2.137, 4.033, 8.097], [7.879, 7.685, 5.883], [3.849, 4.854, 15.554], [8.198, 4.75, 6.192], [9.816, 9.944, 7.196], [5.176, 10.099, 6.554], [4.969, 8.501, 6.776], [7.59, 0.715, 6.087], [4.718, 1.158, 11.213], [6.75, 6.515, 9.443], [8.616, 7.689, 7.32], [2.271, 3.628, 17.18], [0.657, 4.728, 11.128], [8.961, 9.741, 12.268], [2.608, 6.528, 8.451], [7.488, 4.223, 10.483], [9.007, 10.452, 5.871], [2.841, 4.093, 14.443], [2.197, 4.78, 10.61], [7.503, 0.715, 9.851], [1.721, 0.798, 12.556], [3.49, 7.952, 6.331], [5.231, 7.056, 9.503], [8.067, 9.062, 13.387], [8.797, 1.659, 9.573], [1.832, 6.528, 13.706], [8.546, 9.016, 5.119], [0.104, 6.253, 10.899], [6.987, 0.029, 8.471], [0.841, 7.789, 6.975], [8.214, 6.169, 5.349], [1.482, 3.083, 5.744], [4.344, 5.629, 9.754], [0.661, 0.498, 13.844], [6.249, 7.796, 6.038], [5.566, 3.624, 6.993], [2.862, 5.135, 9.199], [4.725, 7.907, 10.815], [1.026, 1.29, 9.994], [2.477, 4.132, 6.512], [10.492, 2.224, 7.688], [6.037, 1.361, 10.306], [5.147, 1.266, 12.709], [2.02, 8.218, 10.842], [5.107, 0.428, 17.238], [5.664, 2.043, 7.306], [4.088, 3.887, 6.365], [4.992, 8.235, 8.365], [2.206, 1.117, 11.08], [6.736, 4.058, 5.945], [10.335, 8.33, 9.278], [9.41, 3.754, 5.762], [3.498, 0.41, 20.867], [8.788, 0.22, 18.75], [2.086, 5.667, 21.352], [0.712, 4.338, 12.697], [2.23, 9.239, 19.259], [8.706, 2.169, 22.832], [8.708, 9.164, 22.833], [0.748, 1.766, 14.849], [0.971, 0.418, 21.067], [6.222, 3.919, 21.067], [0.649, 9.168, 22.879], [6.247, 5.706, 17.617], [10.002, 0.417, 22.459], [6.428, 2.19, 15.331], [2.251, 5.696, 19.05], [2.087, 9.167, 21.352], [4.933, 2.35, 18.756], [8.707, 5.669, 22.834], [0.113, 7.437, 17.125], [8.782, 3.99, 18.76], [7.878, 2.097, 19.112], [10.055, 9.097, 18.984], [4.826, 5.591, 19.011], [4.763, 9.139, 18.951], [3.626, 7.432, 18.663], [6.398, 2.057, 17.241], [8.75, 7.412, 20.875], [3.457, 9.165, 22.825], [8.75, 0.413, 20.876], [0.648, 2.168, 22.88], [1.076, 9.314, 17.587], [7.378, 3.991, 17.332], [0.996, 5.329, 17.301], [6.223, 0.42, 21.067], [3.497, 3.914, 20.869], [0.969, 3.917, 21.064], [4.75, 7.417, 22.454], [10.036, 5.623, 18.776], [7.338, 9.168, 21.36], [2.085, 2.168, 21.352], [5.726, 9.059, 15.435], [5.896, 2.168, 22.88], [5.074, 7.313, 17.197], [10.34, 0.616, 17.532], [4.78, 4.192, 16.765], [4.75, 0.416, 22.452], [10.002, 3.917, 22.458], [1.086, 2.034, 16.775], [2.404, 2.155, 19.284], [0.972, 7.417, 21.066], [6.223, 7.419, 21.069], [3.607, 3.869, 18.721], [4.75, 3.917, 22.453], [5.897, 5.667, 22.881], [7.553, 5.705, 19.24], [6.151, 9.117, 17.422], [7.634, 7.326, 17.196], [7.337, 2.168, 21.359], [3.455, 2.166, 22.823], [3.457, 5.669, 22.824], [0.65, 5.666, 22.879], [10.002, 7.416, 22.458], [2.846, 5.897, 16.336], [9.02, 7.378, 18.675], [3.499, 7.413, 20.867], [2.361, 0.5, 17.179], [2.684, 8.28, 17.052], [8.747, 3.916, 20.876], [7.337, 5.668, 21.361], [5.896, 9.17, 22.88], [3.71, 0.517, 18.725], [10.291, 3.442, 17.577], [0.866, 9.635, 14.678], [5.468, 4.363, 12.264], [7.525, 9.121, 19.175], [9.884, 7.478, 14.572], [0.442, 5.009, 15.319], [3.68, 8.952, 12.948], [6.539, 0.227, 14.296], [7.588, 0.274, 17.114], [3.636, 7.851, 14.96]]}, "structure_after_r2SCAN": {"cell_angstrom": [10.5, 10.5, 28.0], "elements": "O O O Si O O Si O O Si Si Si O O Si Si O Si O Si O Si Si Si O O Si O Si O O O Si Si O O Si O O Si O O Si O O O O O O O O O O Si O Si Si O O Si O O O O O O O O Si O O O O Hf Hf O O O O O O O O Hf Hf O O Hf O O O Hf O O O O Hf Hf O O O O Hf O Hf O O O Hf O Hf Hf O O O O O Hf Hf Hf O O O Hf Hf O O Hf O Hf O O O Hf O Hf O O O O Hf O Hf O O Ba O Ba O O La O La", "tags": "011011110011110001000010000011011101011110111101000011001110011110001010212112212221211212111111112222111222212212111221122122111222221121122211111111111", "positions_angstrom": [[9.99, 1.163, 5.316], [3.154, 2.193, 10.702], [3.4, 10.394, 10.666], [6.334, 0.602, 7.106], [9.935, 8.652, 11.743], [4.941, 5.282, 14.81], [1.32, 4.85, 13.78], [9.58, 0.495, 12.847], [8.33, 4.993, 7.808], [7.31, 4.896, 9.073], [10.196, 2.221, 9.279], [3.419, 8.777, 11.364], [7.774, 10.31, 11.032], [10.371, 3.666, 9.972], [10.016, 8.405, 7.697], [2.273, 7.023, 6.926], [2.165, 5.665, 6.028], [0.365, 7.846, 10.685], [5.89, 4.426, 8.392], [10.462, 2.546, 6.105], [2.137, 4.033, 8.097], [7.879, 7.685, 5.883], [3.615, 4.455, 15.391], [8.198, 4.75, 6.192], [9.816, 9.944, 7.196], [5.176, 10.099, 6.554], [4.969, 8.501, 6.776], [7.59, 0.715, 6.087], [4.508, 1.293, 10.985], [6.742, 6.508, 9.436], [8.616, 7.689, 7.32], [2.003, 3.46, 16.761], [0.559, 4.733, 10.972], [8.788, 9.74, 12.194], [2.608, 6.528, 8.451], [7.588, 4.206, 10.459], [9.007, 10.452, 5.871], [2.702, 3.972, 14.107], [2.115, 4.841, 10.57], [7.372, 0.8, 9.822], [1.596, 0.592, 12.473], [3.49, 7.952, 6.331], [5.213, 7.028, 9.504], [7.878, 9.016, 13.269], [8.669, 1.718, 9.53], [1.675, 6.382, 13.444], [8.546, 9.016, 5.119], [0.0, 6.267, 10.833], [6.987, 0.029, 8.471], [0.841, 7.789, 6.975], [8.214, 6.169, 5.349], [1.482, 3.083, 5.744], [4.334, 5.617, 9.721], [0.475, 0.384, 13.737], [6.249, 7.796, 6.038], [5.566, 3.624, 6.993], [2.861, 5.136, 9.198], [4.661, 7.921, 10.778], [0.785, 1.179, 9.985], [2.477, 4.132, 6.512], [10.492, 2.224, 7.688], [5.873, 1.464, 10.135], [4.938, 1.46, 12.478], [1.937, 8.242, 10.915], [4.77, 0.169, 16.669], [5.664, 2.043, 7.306], [4.088, 3.887, 6.365], [4.992, 8.235, 8.365], [2.017, 1.028, 11.004], [6.736, 4.058, 5.945], [10.342, 8.374, 9.261], [9.41, 3.754, 5.762], [3.074, 0.13, 20.391], [8.43, -0.035, 18.294], [1.661, 5.386, 20.876], [0.509, 4.198, 12.49], [1.845, 8.926, 18.775], [8.282, 1.888, 22.355], [8.284, 8.884, 22.357], [0.621, 1.663, 14.687], [0.546, 0.137, 20.59], [5.797, 3.638, 20.591], [0.224, 8.887, 22.402], [5.921, 5.453, 17.029], [9.578, 0.136, 21.983], [6.291, 1.939, 14.849], [1.893, 5.441, 18.674], [1.662, 8.886, 20.876], [4.577, 1.942, 18.453], [8.283, 5.388, 22.358], [-0.195, 7.12, 16.717], [8.4, 3.751, 18.303], [7.467, 1.858, 18.608], [9.673, 8.835, 18.442], [4.484, 5.24, 18.45], [4.4, 8.917, 18.526], [3.245, 7.135, 18.209], [6.031, 1.834, 16.788], [8.325, 7.131, 20.398], [3.032, 8.884, 22.349], [8.326, 0.132, 20.4], [0.224, 1.887, 22.404], [0.722, 9.07, 17.048], [7.092, 3.75, 16.781], [0.653, 5.114, 16.998], [5.798, 0.139, 20.59], [3.073, 3.634, 20.393], [0.545, 3.636, 20.588], [4.326, 7.136, 21.978], [9.665, 5.377, 18.433], [6.914, 8.888, 20.883], [1.66, 1.888, 20.875], [5.546, 8.593, 15.067], [5.472, 1.887, 22.404], [4.784, 7.122, 16.896], [10.018, 0.423, 17.202], [4.464, 3.49, 16.435], [4.325, 0.136, 21.976], [9.578, 3.636, 21.982], [0.863, 1.814, 16.647], [1.936, 1.862, 18.749], [0.547, 7.136, 20.59], [5.799, 7.138, 20.592], [3.326, 3.537, 18.32], [4.326, 3.636, 21.977], [5.472, 5.386, 22.405], [7.155, 5.43, 18.745], [5.838, 8.89, 17.04], [7.354, 6.996, 16.682], [6.912, 1.888, 20.882], [3.031, 1.885, 22.346], [3.032, 5.388, 22.347], [0.225, 5.385, 22.402], [9.578, 7.136, 21.982], [2.735, 5.618, 16.143], [8.653, 7.11, 18.229], [3.075, 7.132, 20.391], [2.073, 0.182, 16.738], [2.346, 8.0, 16.572], [8.323, 3.635, 20.4], [6.913, 5.387, 20.884], [5.472, 8.889, 22.404], [3.381, 0.191, 18.272], [10.005, 3.266, 17.232], [0.522, 9.504, 14.602], [6.255, 3.717, 12.899], [7.166, 8.819, 18.714], [9.567, 7.242, 14.249], [0.241, 4.856, 14.998], [3.733, 9.061, 12.88], [5.983, -0.15, 13.908], [7.245, 0.007, 16.678], [3.493, 7.487, 14.663]]}, "run_times": ["melt and quench of 2 cells with the learned potential PET-MAD, 64 runs (153 atoms): 1,863 to 4,908 s each on 4 vCPUs (AMD EPYC, Intel Xeon).", "r²SCAN relaxation, 128 runs (153 atoms): 119 to 816 s each on 16 vCPUs (AMD EPYC, Intel Xeon).", "HSE06 single point, 4 runs (153 atoms): 329 to 444 s each on 16 vCPUs (AMD EPYC)."]}